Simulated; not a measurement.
{"formula": "C6H4AgNO2", "space_group": "P2_1/c", "property": "spin–orbit splittings at the band edges", "method": {"name": "r²SCAN with spin–orbit coupling", "program": "dft", "known_error": "In our tests on 11 semiconductors with no atom heavier than tellurium, r²SCAN's split-off energies were typically 5% under the measured ones (in Carrier and Wei, arXiv:cond-mat/0403409), while its gaps are usually too narrow, and its spin splittings have had only one test against measurement (Sakano et al., arXiv:1205.3005)."}, "notes": ["The bands, and so the gap, were made self-consistent with spin–orbit coupling, with no atom moved.", "The crystal has an inversion, which with time reversal keeps every level twofold, so no band's spins are split.", "Coordinates of k are in the reciprocal axes of the conventional cell.", "The remaining notes are on the crystal's structure and ground state.", "r²SCAN+rVV10 puts Cu's and Ag's filled d levels too high, so such a compound's gap is typically 0.6 to 1.1 eV too narrow, and can close."], "caution": "The crystal's structure or ground state is in some doubt; see the notes after the results.", "structure": {"cell": {"a": 7.902, "b": 9.107, "c": 7.817, "beta": 94.86}, "sites": [["Ag", "4e", 0.2255, 0.17, 0.4363], ["C", "4e", 0.113, 0.6475, 0.8945], ["C", "4e", 0.1241, 0.7007, 0.4013], ["C", "4e", 0.2561, 0.635, 0.5024], ["C", "4e", 0.2722, 0.029, 0.0125], ["C", "4e", 0.3535, 0.6234, 0.082], ["C", "4e", 0.3716, 0.7258, 0.5961], ["O", "4e", 0.1991, 0.1, 0.8861], ["O", "4e", 0.3522, 0.0856, 0.1397], ["N", "4e", 0.2273, 0.5605, 0.9817], ["H", "4e", 0.0129, 0.5945, 0.8133], ["H", "4e", 0.0305, 0.6346, 0.3267], ["H", "4e", 0.4411, 0.5511, 0.1552], ["H", "4e", 0.4743, 0.6802, 0.6804]], "relaxed_in": "r²SCAN+rVV10", "starting_structure": "a measured one from the Crystallography Open Database"}, "values": {"r²SCAN_gap_without_the_coupling_eV": 2.34, "r²SCAN_gap_with_the_coupling_eV": 2.32, "valence_top_at": "Γ", "conduction_bottom_at": "near k = (0, 0.38, 0.12)", "valence_spin_splitting_meV": 0, "valence_spin_splitting_coefficient_α_eV_Å": 0, "conduction_spin_splitting_meV": 0, "conduction_spin_splitting_coefficient_α_eV_Å": 0}, "ground_state": {"method": "r²SCAN+rVV10", "program": "dft", "energy_above_hull_meV_per_atom": 268, "magnetic_order": "none"}, "notes_on_the_results": {"notes": ["Without the coupling, neither edge is a threefold level that lies clear of the other bands, so no split-off energy is given.", "The remaining notes are on the crystal's structure and ground state.", "Its volume ends 8% smaller and its cell's a ends 8% shorter than in the measured structure from which it began. The calculation leaves out thermal and zero-point expansion."]}, "run_times": {"this_property": ["r²SCAN single point (56 atoms, 3×3×3 k-mesh): 32 s on 4 vCPUs (Intel Xeon 6975P-C).", "r²SCAN single point (56 atoms, 72 k-points): 13 s on 16 vCPUs (AMD EPYC).", "r²SCAN single point with band energies, 2 runs (56 atoms, 3×3×3 k-mesh): 37 s (bands at 10 k-points) and 88 s (bands at 54 k-points) on 4 vCPUs (Intel Xeon).", "r²SCAN single point with band energies (56 atoms, 3×3×3 k-mesh, bands at 41 k-points): 3 s on one H100 GPU.", "r²SCAN+SOC single point with band energies (56 atoms, 3×3×3 k-mesh, with a search for the band edges over many further k-points): 35 s on 16 vCPUs (AMD EPYC).", "Together these used 23 vCPU-minutes and 3 s of an H100."]}}